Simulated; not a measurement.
{"formula": "KBa2CoO4", "space_group": "I4/mmm", "property": "Bader charges", "method": {"name": "r²SCAN+U (U = 2.3 eV on Co), with Bader's analysis of the density", "program": "our DFT code", "known_error": "In our tests on over 100 crystals, our DFT code's and VASP's mean charges of an element differed by 0.01 e in the median, and by about 0.3 e at most, in perchlorates, where our DFT code's match a calculation with all the electrons."}, "notes": ["A Bader charge is not an oxidation state: in a salt it's usually smaller, and in an alloy it also counts how the atoms share the space.", "Our own script averages the atoms' charges, and gives any maximum of the density on a bond between two like atoms of a non-metal or metalloid to those atoms.", "The remaining notes are on the crystal's structure and ground state.", "In our tests on oxides, the gap in r²SCAN with a U missed measured ones by 0.5 eV on average, and was about as often too wide as too narrow.", "r²SCAN+U can choose the wrong magnetic order, or give one to a crystal that really has none."], "caution": "The crystal's structure or ground state is in some doubt; see the notes after the results.", "values": {"mean_charges_e": {"K": 0.8, "Ba": 1.54, "Co": 1.3, "O": -1.29}, "mean_basin_volumes_Å3": {"K": 17.5, "Ba": 23.5, "Co": 12.4, "O": 14.8}}, "structure": {"cell": {"a": 6.191, "c": 7.089}, "sites": [["K", "2a", 0, 0, 0], ["Ba", "4d", 0, 0.5, 0.25], ["Co", "2b", 0, 0, 0.5], ["O", "8h", 0.2891, 0.2891, 0]], "relaxed_in": "r²SCAN+U (U = 2.3 eV on Co)", "starting_structure": "a calculated one from the Alexandria database"}, "ground_state": {"method": "r²SCAN+U", "program": "our DFT code", "energy_above_hull_meV_per_atom": 29, "magnetic_order": "antiferromagnetic", "kind_of_order_is_decided_in_this_method": false}, "notes_on_the_results": {"notes": ["The remaining notes are on the crystal's structure and ground state.", "The crystal's relaxation moved far from the starting structure.", "The crystal's relaxation began in space group I-42m with 8 atoms in the primitive cell, and ended within 0.03 Å of the higher symmetry of space group I4/mmm.", "The magnetic order is undecided, since the lowest states are too close to rank with confidence.", "The gap depends on the order: in r²SCAN+U and on the same k-points, another state, with a net moment of 2.0 μB per formula unit, has a gap that is 0.30 eV narrower."]}, "run_times": {"this_property": ["Our DFT code, r²SCAN+U single point with Bader charges (16 atoms, 180 k-points, spin-polarised): 70 s on 16 vCPUs (Intel Xeon)."]}}